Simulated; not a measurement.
{"formula": "Y8GaTe4S3", "space_group": "R-3m", "property": "plasma frequency and Fermi velocity", "method": {"name": "r²SCAN+rVV10", "program": "The DFT code and BoltzTraP2 26.3.1", "known_error": "In our tests on 28 metals, its plasma frequencies missed the measured ones by 13% in the median and were mostly too high, most of all in the magnets Fe and FeSn, at 1.7 and 2.6 times the measured."}, "notes": ["BoltzTraP2 interpolated the bands from 8672 irreducible k-points. The sums over the Fermi surface are at 300 K, without spin–orbit coupling. The plasma frequency is Drude's, unscreened. All electrons are taken to have one mean free path λ, which isn't calculated. Correlations that make electrons heavier are left out."], "structure": {"cell": {"a": 8.205, "c": 20.969}, "sites": [["Y", "6c", 0, 0, 0.2649], ["Y", "18h", 0.1669, 0.8331, 0.5955], ["Ga", "3a", 0, 0, 0], ["Te", "3b", 0, 0, 0.5], ["Te", "9d", 0.5, 0, 0.5], ["S", "9e", 0.5, 0, 0]], "relaxed_in": "r²SCAN+rVV10", "starting_structure": "a calculated one from the Alexandria database"}, "values": {"plasma_frequency_eV": 2.44, "rms_fermi_velocity_1e5_m_per_s": 4.83, "resistivity_times_mean_free_path_1e-16_ohm_m2": 42.9, "lowest_plasma_frequency_eV": 1.54, "highest_plasma_frequency_eV": 2.79, "resistivity_times_mean_free_path_along_best_axis_1e-16_ohm_m2": 33.8, "resistivity_times_mean_free_path_along_worst_axis_1e-16_ohm_m2": 93.1}, "ground_state": {"method": "r²SCAN+rVV10", "program": "dft", "energy_above_hull_meV_per_atom": 23, "magnetic_order": "none"}, "notes_on_the_results": {"notes": ["The plasma frequency is 2.79 eV in the ab plane and 1.54 along c, with a root mean square of 2.44. On their own k-mesh, these sums have 0.25 states per eV and atom at the Fermi level.", "The resistivity times λ is 33.8 × 10⁻¹⁶ Ω m² in the ab plane and 93.1 along c, with a harmonic mean of 42.9."]}, "run_times": {"this_property": ["r²SCAN+rVV10 single point with band energies, 18 runs (16 atoms, 5×5×5 k-mesh): from 7 s (bands at 65 k-points) to 3.5 min (bands at 1,734 k-points) on 16 vCPUs, summing to 24 min.", "BoltzTraP2, band interpolation and Boltzmann transport, 6 runs (16 atoms, 6 bands): from 3 s (32 irreducible k-points) to 68 s (3,009 irreducible k-points) on 4 vCPUs (AMD EPYC), summing to 87 s.", "BoltzTraP2, band interpolation and Boltzmann transport (16 atoms, 6 bands, 8,672 irreducible k-points): 4.6 min on 32 vCPUs (AMD EPYC).", "Together these used 9.0 vCPU-hours."]}}